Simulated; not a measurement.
{"film": "amorphous InGaZnO₄ (cooled at 270 K/ps)", "defect": "an oxygen vacancy", "method": "Plane-wave PAW DFT in VASP 6.6.1, with the potentials In_d, Ga_d_GW, Zn, O and H, at 450 eV, in a periodic amorphous cell of about 72 metal atoms, made self-consistent at the one k-point (¼, ¼, ¼). Each run begins with a rough one in PBEsol, which in a charged cell gives a BRMIX warning, as it starts from neutral atoms. Every run is a single point at a structure that r²SCAN relaxed in our DFT code, in a cell that a learned potential had quenched. A defect's structure is a minimum from a search about one site. It needn't be the lowest there, nor its charge the stable one. The cell has one defect for about 100 O, and a uniform background cancels any charge. Its O are matched to the perfect film's by the least movement, which also names any vacant site, and a distance from the defect is from the nearest of that site and its H. r²SCAN and LAK are meta-GGAs, and HSE06 is a screened hybrid. A quadrupole coupling, as NMR sees it, is C_Q = eQV_zz/h, where V_zz is the largest principal value in size of the electric field gradient at the nucleus, with the atoms at rest and no spin. η is that tensor's asymmetry, from 0 to 1, and near 1 the sign of C_Q means little. Q is 2.85783 for ²H, −25.58 for ¹⁷O, 772 for ¹¹⁵In, 107 for ⁷¹Ga and 122 for ⁶⁷Zn, in mb (Pyykkö, Mol. Phys. 116, 1328, 2018), the last good to 8%. The cores are frozen, so their polarisation is left out. The atoms described are any H, any hydroxyl's O, the nearest metal to any H on metal and, where electrons are trapped, the nearby metal or pair of metals whose spheres gain most s electrons in r²SCAN. Beside an H, those must also match the metals that hold the electrons in our DFT code. If that leaves no O or no metal, the most changed one is added, which is that within 4 Å whose 1s level the defect moves most, up or down. In, Ga and Zn count as bonded to O within 2.65, 2.35 and 2.5 Å, and to H within 2.45, 2.2 and 2.25, and H to O within 1.3.", "film's_making": "The film is modelled by 8 cubic, periodic and stoichiometric cells of 168 atoms, with no surface and no hydrogen of their own. A learned potential cooled each from a melt, at 270 K/ps from 1,900 to 700 K, at no pressure. r²SCAN relaxed the cells to zero pressure, though a cube keeps a shear stress of about 1 GPa, and aged them: it put a vacancy (neutral, and +2) or a proton at each O, or a hydride beside each metal atom, relaxed, undid that and relaxed again, and kept any form that was over 0.04 eV lower with no O–O or metal–metal bond. A wider search can still find lower ones. A sputtered or ALD film isn't made so, and its structure may differ.", "known_errors": "Against PySCF's r²SCAN with all electrons in 11 small molecules, the gradients at In, Ga and Zn were on average 10 to 12% too small with the usual potentials, and 2 to 4% with semicore ones, which free the next s and p shells. With either they were about 4% too small at O, and 3% too large at H. In four cells of amorphous InGaZnO₄, semicore potentials raised In's by 10%, Ga's by 9% and Zn's by 4%. No value here is corrected for that. In five defects' cells with the usual potentials, a cutoff of 600 eV or four k-points moved an element's in r²SCAN by under 1% on average. No larger cell was tried, and no second code has repeated a film.", "lab_check": "Against seven measured couplings of Zn, Ga and O in crystalline oxides and hydroxides, r²SCAN's median miss was 20%, which misses our bar of 15%, LAK's 20% and HSE06's 18%. r²SCAN's were 20 to 26% too small at three Ga, 43% at the one Zn, and up to 17% too large at three O. With semicore potentials, which we tried afterwards, its median miss was 18%. We found none at In or H, or in a film.", "series": "Quadrupole couplings: oxygen vacancies in amorphous InGaZnO₄ (cooled at 270 K/ps)", "cell": {"name": "cell 6, site 136", "atoms_with_no_defect": "In24 Ga24 Zn24 O96", "side_Å": 12.91, "film's_density_g/cm³": 5.75}, "charge": "0", "metals_about_the_vacant_site_in_the_perfect_film": "InGa2", "atoms_within_4_Å_of_the_defect_or_described_below,_by_their_numbers_in_this_cell,_xyz_in_Å": "the vacant site: 0.00 0.00 0.00; Ga 40: -0.29 0.54 1.30; Ga 44: 0.51 1.00 -0.97; O 84: -1.92 -0.46 1.20; In 10: -1.65 -1.48 -0.69; O 75: -0.17 -2.59 0.28; O 116: -0.90 -0.50 -2.42; O 120: 0.33 -0.39 2.74; O 86: 1.33 2.52 -0.01; O 125: -0.65 2.23 -1.94; O 137: -0.57 2.17 2.12; O 117: 1.69 1.07 -2.41; In 5: 0.94 -2.33 2.20; O 114: -3.32 -0.10 -1.06; O 87: 2.82 -1.71 1.33; In 22: -2.43 1.17 -2.48; Zn 61: -3.60 0.48 0.87; Zn 70: -1.98 -1.88 2.58; Zn 67: 1.21 -3.77 -0.49", "about_this_form": ["The perfect film here is a lower form of the cell, to which the search for this defect led.", "The film doesn't go back once this defect is undone, so its changes include a lasting rearrangement."], "nuclei": [{"nucleus": "¹⁷O of atom 117", "is": "the most changed O within 4 Å", "neighbours_(and_how_many_O_each_metal_has)": "Ga at 1.86 Å (5 O), Ga at 1.86 Å (3 O), Ga at 2.16 Å (5 O)", "from_the_defect_Å": 3.13, "in_the_perfect_film": "Ga at 1.78 Å (4 O), Ga at 1.79 Å (5 O)", "moved_from_there_Å": 0.59, "in_the_perfect_film_in_r²SCAN": {"C_Q_MHz": -5.74, "η": 0.22}, "C_Q_MHz": {"r²SCAN": 5.96, "LAK": 5.72, "HSE06": 6.05}, "η": {"r²SCAN": 0.57, "LAK": 0.54, "HSE06": 0.62}}, {"nucleus": "⁷¹Ga of atom 44", "is": "a metal with a share of the trapped electrons", "neighbours": "O at 1.86, 1.95 and 1.98 Å; nearest metal Ga at 2.45 Å", "from_the_defect_Å": 1.48, "in_the_perfect_film": "O at 1.78, 1.79, 1.88 and 1.94 Å; nearest metal Ga at 2.95 Å", "moved_from_there_Å": 0.37, "s_electrons_gained_in_r²SCAN": 0.11, "in_the_perfect_film_in_r²SCAN": {"C_Q_MHz": 25.2, "η": 0.94}, "C_Q_MHz": {"r²SCAN": -33.8, "LAK": -35.1, "HSE06": -35.5}, "η": {"r²SCAN": 0.1, "LAK": 0.1, "HSE06": 0.1}}, {"nucleus": "⁷¹Ga of atom 40", "is": "a metal with a share of the trapped electrons", "neighbours": "O at 1.83, 1.84 and 1.91 Å; nearest metal Ga at 2.45 Å", "from_the_defect_Å": 1.44, "in_the_perfect_film": "O at 1.80, 1.81, 1.82 and 1.89 Å; nearest metal In at 3.08 Å", "moved_from_there_Å": 0.47, "s_electrons_gained_in_r²SCAN": 0.06, "in_the_perfect_film_in_r²SCAN": {"C_Q_MHz": 19.3, "η": 0.52}, "C_Q_MHz": {"r²SCAN": 17.7, "LAK": 18.1, "HSE06": 18.6}, "η": {"r²SCAN": 0.86, "LAK": 0.93, "HSE06": 0.87}}], "other_atoms_within_4_Å": {"columns": "the atom (and its neighbours), its distance from the defect in Å, C_Q in MHz in the perfect film in r²SCAN, the same here in r²SCAN, LAK and HSE06, and η here in r²SCAN", "rows": ["O 84 (InGaZn2) 2.31 2.20 -0.95 -0.95 -0.88 0.44", "In 10 (5 O, was 6 O) 2.32 171 129 127 134 0.97", "O 75 (In3Zn) 2.61 -2.12 -2.60 -2.34 -2.79 0.40", "O 116 (In2Ga) 2.63 4.60 4.29 4.11 4.45 0.43", "O 120 (In2Ga) 2.79 3.61 3.43 3.16 3.65 0.67", "O 86 (InGa2) 2.85 5.25 4.77 4.37 5.00 0.45", "O 125 (InGa2Zn, was InGa2) 3.03 4.97 3.14 2.98 3.27 0.87", "O 137 (In2Ga) 3.09 5.67 5.30 4.79 5.57 0.21", "In 5 (6 O) 3.34 214 212 211 222 0.05", "O 114 (In2GaZn) 3.48 -2.34 -2.49 -2.40 -2.59 0.64", "O 87 (In2GaZn) 3.56 2.75 2.86 2.61 3.03 0.43", "In 22 (5 O) 3.66 214 230 225 245 0.53", "Zn 61 (4 O) 3.74 39.8 32.7 33.3 33.1 0.50", "Zn 70 (4 O) 3.76 19.1 23.9 24.4 24.2 0.21", "Zn 67 (4 O) 3.99 33.7 33.3 34.0 34.4 0.84"]}, "run_times": ["r²SCAN ground state, with core levels and field gradients, in VASP, 2 runs (167 to 168 atoms): 804 to 823 s each on 16 vCPUs (AMD EPYC).", "LAK ground state, with core levels and field gradients, in VASP (167 atoms): 942 s on 16 vCPUs (Intel Xeon).", "HSE06 ground state, with core levels and field gradients, in VASP (167 atoms): 3,600 s on 16 vCPUs (AMD EPYC)."]}